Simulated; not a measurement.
{"formula": "AcCuPuO6", "space_group": "C2", "property": "magnetic ordering temperature, exchange couplings and magnons", "method": {"name": "r²SCAN+U (U = 3 eV on Cu) fit to collinear orders' energies, with a classical Monte Carlo", "program": "The DFT code and UppASD 6.0.2", "known_error": "Our tests had too few crystals with such spins to give its error."}, "notes": ["The couplings are from the energies of collinear orders, with the relaxed crystal held. 22 runs were made, in cells of up to 18 atoms. The k-meshes have 36 to 72 points.", "The Curie–Weiss temperature is much rougher than an ordering temperature, and can have the wrong sign where couplings compete.", "With the same couplings, quantum spins S would have mean-field and Curie–Weiss temperatures (S + 1)/S times as large as these classical ones.", "With a U the couplings and magnons may still be too strong. Classical spins order too low, which can hide that in the temperature.", "The remaining notes are on the crystal's structure and ground state.", "A partly filled 5f shell has several states in r²SCAN, and a calculation can end in one that is up to 0.1 eV per atom above the lowest, with another gap and another ranking of the magnetic orders.", "r²SCAN puts the filled 5f levels of plutonium too high and the empty ones too low, so the real gap may be much wider than r²SCAN's, as it was by 1.5 to 2 eV in our tests of three dioxides.", "With spin–orbit coupling a gap in r²SCAN+U is usually too narrow, so it needn't be nearer the real one than the gap without.", "r²SCAN+U can choose the wrong magnetic order, or give one to a crystal that really has none."], "caution": "Some of these results are doubtful; see the notes after them.", "values": {"neel_temperature_K": null}, "structure": {"cell": {"a": 5.642, "b": 8.857, "c": 5.421, "beta": 93.75}, "sites": [["Cu", "2a", 0, 0, 0], ["Ac", "2b", 0, 0.3049, 0.5], ["Pu", "2a", 0, 0.6626, 0], ["O", "4c", 0.1281, 0.8314, 0.2135], ["O", "4c", 0.1461, 0.5182, 0.2315], ["O", "4c", 0.1889, 0.1517, 0.1857]], "relaxed_in": "r²SCAN+U (U = 3 eV on Cu)", "starting_structure": "a calculated one from the Alexandria database"}, "ground_state": {"method": "r²SCAN+U", "program": "dft", "energy_above_hull_meV_per_atom": 40, "magnetic_order": "antiferromagnetic"}, "notes_on_the_results": {"notes": ["Because of the f moments of Pu, none of the figures below is given as a value.", "They are fitted to E = −Σ J e·e over pairs of unit vectors, so a positive J favours parallel spins. There are 7 couplings, out to 5.6 Å, which take in those of longer bonds. Of the couplings, 4 are too small to tell from none, and taken as none. The fit has no separate term for one bond within that reach, at 5.64 Å, so its coupling is either missing or taken in by others. The fit misses the energies by 0.10 meV per spin, where those energies span 5.9 meV per spin. So large a misfit could hide weak couplings that matter, so the results are rough. The spins are Cu 1.0 and Pu 1.0 μB, by the orders' net moments. Spin–orbit coupling is left out, and the functional describes the f moments of Pu badly, so what follows may be far from the truth.", "The chief couplings in meV, each with the first atom's number of such neighbours and how their spins lie: Cu–Pu −4.18 (1 at 2.99 Å, opposed), −0.71 (2 at 3.17 Å, opposed); Cu–Cu +0.10 (4 at 5.25 Å, parallel).", "All of one atom's couplings add up to: Cu +5.99, Pu +5.59 meV. In such a sum each counts as positive where it favours this order. In the model, parallel spins lie 5.6 meV per spin above this order, with the structure held.", "In the model this order is stable against every small turn, so no spiral, canting or other order lies lower.", "In a classical Monte Carlo (UppASD) it orders at 5.0 K, against 22 K in mean field. In one direction its order has next to no stiffness, since its layers or chains are hardly coupled or since couplings cancel, and a lone layer or chain of such spins never quite orders. So the Monte Carlo's figure is only an estimate: the temperature at which the order spreads across the finite sample that was simulated, or across one of its layers. Whether and where the real crystal orders would depend on its anisotropy and on quantum fluctuations, which are left out. The Curie–Weiss temperature is −21 K for these classical spins.", "Magnons, by UppASD's linear spin-wave theory without anisotropy: their band is 11 meV wide, and long waves travel at 3.6 km/s in the fastest direction. The long waves' speed in the slowest direction couldn't be settled.", "The remaining notes are on the crystal's structure and ground state.", "The ground state's moments on plutonium are the spins alone, without the orbital moments that spin–orbit coupling brings. The real moments on plutonium, and their order, may be quite different, or they may vanish."]}, "run_times": {"this_property": ["r²SCAN+U single point, 14 runs (spin-polarised): from 61 s (9 atoms, 72 k-points) to 4.8 min (18 atoms, 45 k-points) on 4 vCPUs (Intel Xeon), summing to 33 min.", "r²SCAN+U single point, 8 runs (18 atoms, spin-polarised): from 15 s (45 k-points) to 84 s (36 k-points) on 16 vCPUs, summing to 6.9 min.", "UppASD, classical Heisenberg Monte Carlo temperature scan with the model's ground state and spin waves (4 spins and 10 couplings per cell, supercells of some thousands of spins): 38 s on 16 vCPUs (AMD EPYC).", "Together these used 4.2 vCPU-hours."]}}